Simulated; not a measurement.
{"formula": "HfIrSn", "space_group": "P-62m", "property": "optical response and colour of a metal", "method": {"name": "r²SCAN", "program": "dft", "known_error": "In our tests on 21 metals, its reflectance near 633 nm missed the measured one by 4 percentage points in the median, but by 19 to 28 in copper, TiN and AuAl₂, and in an earlier test by 38 in VN."}, "notes": ["The spectrum is that of independent particles, without local fields or spin–orbit coupling. The free electrons' damping isn't calculated, but taken as 0.1 eV. The transitions between bands are smeared by 0.1 eV, and their lifetimes, which would smooth peaks and dips, are left out.", "A reflectance is a flat surface's at normal incidence, and the colour is that of its mirror reflection in daylight. They and ε are means over polarisations. The film is free-standing and has that mean ε, and the sunlight is AM1.5G. The sphere is far smaller than the wavelength, and a value for a range is a mean over photon energy. The dip is the lowest clear local minimum from 390 to 750 nm, and its place is only rough.", "The lowest plasmon is taken as the first energy at which ε₁ rises through zero with an ε₂ under 2, or under 5 if that zero is sharp. The strongest peak of energy loss can lie far higher. Over 8 eV ε₁ often grazes zero, so the plasmon can be many eV wide, and another zero could have counted. Its energy hasn't been tested against measurement.", "The remaining notes are on the crystal's structure and ground state.", "A real form can lie above another if it is made at high pressure or temperature. DFT can also misrank two forms, as r²SCAN puts rutile above anatase, and hcp Co above bcc."], "caution": "Some of these results are doubtful; see the notes after them.", "structure": {"cell": {"a": 7.302, "c": 3.697}, "sites": [["Hf", "3f", 0.3945, 0, 0], ["Ir", "1a", 0, 0, 0], ["Ir", "2d", "1/3", "2/3", 0.5], ["Sn", "3g", 0.7326, 0, 0.5]], "relaxed_in": "r²SCAN", "starting_structure": "a calculated one from the Materials Project"}, "values": {"unscreened_plasma_energy_of_free_electrons_eV": 2.96, "least_unscreened_plasma_energy_over_polarisations_eV": 0.85, "polarisation_of_plasmon_and_onset": "along c", "lowest_plasmon_eV": 17.92, "interband_onset_eV": null, "reflectance_percent": {"450 nm": 49, "550 nm": 49, "633 nm": 48, "650 nm": 47}, "permittivity_at_633_nm": {"ε1": 19, "ε2": 17}, "dip_in_reflectance": {"wavelength_nm": 740, "reflectance_percent": 44}, "interband_ε2": {"0.5 eV": 1.1, "0.75 eV": 6.7, "1 eV": 14, "1.25 eV": 13, "1.5 eV": 20, "2 eV": 18, "3 eV": 20, "5 eV": 15}, "colour_CIELAB": {"L*": 75, "a*": -1, "b*": 0, "C*": 1}, "sunlight_absorbed_by_an_opaque_piece_percent": 51, "daylight_through_a_10_nm_film_percent": 20, "width_of_hyperbolic_range_eV": 0.49, "absorption_of_a_small_sphere_in_water_um2_per_um3": {"400 to 700 nm": 8.3, "700 to 1350 nm": 4.1}, "mean_interband_ε2_from_800_to_2500_nm": 11}, "ground_state": {"method": "r²SCAN", "program": "dft", "energy_above_hull_meV_per_atom": 43, "magnetic_order": "none"}, "notes_on_the_results": {"notes": ["The free electrons' plasma energy is 2.96 eV (0.8 across c and 5.0 along c). The plasmon is given for light polarised along c, where the crystal conducts best. That polarisation's ε₁ first rises through zero at 0.89 eV, but with an ε₂ of 14 that is too damped to count as a plasmon. The lowest zero that is sharp, or has little loss, is the plasmon at 17.92 eV.", "Up to 8 eV, the mean ε₂ of the transitions between bands has local peaks of 20 at 1.5 eV, 22 at 2.7 eV and 19 at 3.8 eV. For light polarised along c, the ε₂ of the transitions between bands is already over 1 at 0.3 eV, the lowest energy that is looked at, so no onset is given. A clear window, in which it stays under 1 just above the plasmon, is looked for only where the plasmon lies under 5 eV.", "At 633 nm, depending on the polarisation, it reflects 49% across c and 45% along c, a contrast of 4 points.", "Between 0.5 and 5 eV, a small sphere of it in water absorbs with its most prominent peak at 1.56 eV, where its cross-section for each volume is 5.4 μm² per μm³ and ε is 5.7 + 9.2i for the polarisation that absorbs most. By 5 eV that cross-section has risen further, to 35. The sphere's plasmon needs ε₁ near −3.5 and a small ε₂.", "From 0.3 eV, the lowest energy that is looked at, to 0.79 eV the crystal is hyperbolic: ε₁ is negative for one polarisation and positive for another, and in both larger in size than ε₂. The loss matters least at 0.51 eV, where ε is 28 + 1.7i across c and −69 + 19i along c. Its upper end is set by the negative ε₁, and just beyond it ε is −8.7 + 9.6i along c.", "Its free electrons move almost only along one direction. Such a metal often opens a gap by a Peierls distortion, which needs a larger cell or less symmetry than the relaxation allows.", "The remaining notes are on the crystal's structure and ground state.", "The crystal lies 43 meV per atom above another structure of this formula, one from OQMD in space group F-43m."]}, "run_times": {"this_property": ["r²SCAN single point with independent-particle optics (9 atoms, 432 k-points, 80 empty bands): 20 min on 4 vCPUs (AMD EPYC)."]}}